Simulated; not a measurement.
{"formula": "Ag2Ta2O3F6", "space_group": "P2_12_12_1", "property": "refractive index and optical absorption", "method": {"name": "r²SCAN by independent particles, moved to HSE06's gap, without excitons, local fields, phonons or spin–orbit coupling", "program": "dft", "known_error": "In our tests on 54 crystals with direct gaps over 1.2 eV, it missed the refractive index measured below the gap by 3% on average, while Abbe numbers were about a quarter too high, and absorption near the edge was often only half the measured."}, "notes": ["The onsets share the error of HSE06's gap. In our tests on 35 oxides of early transition metals to which it gave over 4 eV, HSE06's gap was always wider than the measured one, mostly an edge of absorption, by 1.0 eV on average.", "The remaining notes are on the crystal's structure and ground state.", "r²SCAN puts Cu's and Ag's filled d levels too high, so such a compound's gap is typically 1 to 2 eV too narrow, and can close.", "With spin–orbit coupling a gap in r²SCAN is usually too narrow, so it needn't be nearer the real one than the gap without."], "caution": "Some of these results are doubtful; see the notes after them.", "values": {"refractive_index_at_long_wavelengths": 1.78, "electronic_permittivity": 3.15, "refractive_index_at_589_nm": 1.8, "refractive_index_at_589_nm_by_polarisation": {"along a": 1.82, "along b": 1.8, "along c": 1.8}, "birefringence_at_long_wavelengths": 0.022, "birefringence_at_589_nm": 0.025, "abbe_number": 37, "onset_of_direct_absorption_at_1_per_μm_eV": 4.83, "onset_above_band_gap_eV": 0.01, "onset_of_direct_absorption_at_10_per_μm_eV": 4.91, "direct_absorption_at_589_nm_per_μm": 0, "efficiency_of_an_ideal_solar_cell_0.5_μm_thick_by_direct_absorption_percent": 0.0}, "structure": {"cell": {"a": 5.619, "b": 9.096, "c": 14.398}, "sites": [["Ag", "4a", -0.0346, 0.1841, 0.4024], ["Ag", "4a", 0.0373, 0.5664, 0.8281], ["Ta", "4a", 0.0548, 0.02, 0.9493], ["Ta", "4a", 0.0541, 0.273, 0.1537], ["O", "4a", -0.0602, 0.6789, 0.4638], ["O", "4a", 0.1557, 0.9308, 0.3868], ["O", "4a", 0.1621, 0.6077, 0.6348], ["F", "4a", 0.0366, 0.8304, 0.8835], ["F", "4a", 0.0568, 0.3512, 0.2832], ["F", "4a", 0.2462, 0.1157, 0.2056], ["F", "4a", 0.2222, 0.6656, 0.3022], ["F", "4a", 0.2509, 0.902, 0.0393], ["F", "4a", 0.214, 0.4319, 0.4789]], "relaxed_in": "r²SCAN", "starting_structure": "a guess, made by putting other elements into another crystal's structure, and relaxing or resizing it with learned potentials"}, "ground_state": {"method": "r²SCAN", "program": "dft", "energy_above_hull_meV_per_atom": 0, "magnetic_order": "none"}, "notes_on_the_results": {"notes": ["Every transition is moved up by 1.40 eV, which makes the least direct gap 4.83 eV, as in HSE06. That is also its band gap, to within 0.02 eV.", "The transition across r²SCAN's least direct gap, at Γ, is weak: its Kane energy 2|p|²/m is 0.07 eV, as a mean over polarisations (0.08 along a, 0.00 along b and 0.13 along c). Several states lie at each end, and the Kane energy is summed over those at one end. The first transition at that point whose mean Kane energy is 1 eV or more lies 1.73 eV higher. But absorption is strong just above that gap, so the transition across the least direct gap doesn't describe the edge.", "The polarisations' onsets lie close together: their spread, from where one reaches 1 per μm to where all do, is 0.01 eV.", "Up to 12 eV, the mean ε₂, smoothed by 0.1 eV, has peaks of 1.1 at 5.0 eV, 5.3 at 7.2 eV and 3.1 at 9.4 eV.", "Spin–orbit coupling, which is left out, narrows the least direct gap by 0.17 eV, and may move the onsets by as much.", "The remaining notes are on the crystal's structure and ground state.", "The crystal's relaxation moved far from the starting structure.", "The ground state's band edges weren't searched for again with spin–orbit coupling, so its gap with that may be too wide."]}, "run_times": {"this_property": ["HSE06 single point with band energies (52 atoms, 8 k-points, bands at 5 k-points): 65 s on 32 vCPUs (Intel Xeon).", "r²SCAN single point with independent-particle optics (52 atoms, 30 k-points, 444 bands, k·p interpolation between the k-points): 1.8 min on 16 vCPUs (AMD EPYC).", "r²SCAN single point with independent-particle optics (52 atoms, 30 k-points, 1 k-point for the optics, 121 empty bands): 2.1 min on 16 vCPUs (Intel Xeon).", "Together these used 98 vCPU-minutes."]}}